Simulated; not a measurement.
{"formula": "Fr4PdSi2O7", "space_group": "P-1", "property": "electric field gradients and quadrupole couplings", "method": {"name": "r²SCAN", "program": "dft", "known_error": "In our tests on 74 crystals, 83 quadrupole couplings of various elements lay typically 10% from the measured ones, and within 25% four times in five, though small ones can be far off."}, "notes": ["The gradients are for atoms at rest. Vzz is the tensor's principal value of largest size. A coupling is the size of eQVzz/h, for the isotope's tabulated quadrupole moment Q (Stone, IAEA, INDC(NDS)-0833, 2021). A site's number counts its element's sites in the structure's order.", "We haven't compared a gradient at Fr1 and Fr2 with measurement, so the known error doesn't cover it.", "The values leave out spin–orbit coupling.", "The remaining notes are on the crystal's structure and ground state.", "Nearly all the compounds of Fr from which the hull is built are copies of like elements' compounds, so a missing competing phase is likelier than usual.", "In our tests on compounds of Rh, Ir, Pd, Pt or Au with oxygen or a halogen, the gap in r²SCAN was typically 30 to 50% narrower than HSE06's, which may itself be too wide."], "caution": "Some of these results are doubtful; see the notes after them.", "structure": {"cell": {"a": 6.625, "b": 7.71, "c": 7.723, "alpha": 115.12, "beta": 100.41, "gamma": 109.77}, "sites": [["Fr", "2i", 0.1637, 0.3956, 0.7781], ["Fr", "2i", 0.4424, 0.9618, 0.7278], ["Pd", "1a", 0, 0, 0], ["Si", "2i", 0.2942, 0.4182, 0.2835], ["O", "1h", 0.5, 0.5, 0.5], ["O", "2i", 0.0394, 0.2607, 0.2651], ["O", "2i", 0.3122, 0.6237, 0.271], ["O", "2i", 0.3236, 0.2403, 0.0864]], "relaxed_in": "r²SCAN", "starting_structure": "a guess, made by putting other elements into another crystal's structure, with its cell estimated from like compounds, by learned potentials and a fit to DFT's volumes"}, "values": {"sites": {"Fr1": {"Vzz_1e21_V_per_m2": 28.8, "asymmetry": 0.25}, "Fr2": {"Vzz_1e21_V_per_m2": 21.2, "asymmetry": 0.57}, "Pd": {"Vzz_1e21_V_per_m2": null}, "Si": {"Vzz_1e21_V_per_m2": -3.87, "asymmetry": 0.34}, "O1": {"Vzz_1e21_V_per_m2": 9.01, "asymmetry": 0.33, "Vzz_axis": "towards a neighbouring Si", "isotope": "17O", "quadrupole_coupling_size_MHz": 5.58, "highest_NQR_line_MHz": 1.64}, "O2": {"Vzz_1e21_V_per_m2": 7.73, "asymmetry": 0.85, "Vzz_axis": "at 73° to its shortest bond (to Si)", "isotope": "17O", "quadrupole_coupling_size_MHz": 4.78, "highest_NQR_line_MHz": 1.3}, "O3": {"Vzz_1e21_V_per_m2": 3.59, "asymmetry": 0.54, "Vzz_axis": "towards a neighbouring Si", "isotope": "17O", "quadrupole_coupling_size_MHz": 2.22, "highest_NQR_line_MHz": 0.633}, "O4": {"Vzz_1e21_V_per_m2": 7.65, "asymmetry": 0.96, "Vzz_axis": "at 74° to its shortest bond (to Si)", "isotope": "17O", "quadrupole_coupling_size_MHz": 4.74, "highest_NQR_line_MHz": 1.26}}}, "ground_state": {"method": "r²SCAN", "program": "dft", "energy_above_hull_meV_per_atom": 0, "magnetic_order": "none"}, "notes_on_the_results": {"notes": ["In 10²¹ V/m², Vzz comes out as −13.2 (asymmetry 0.48) at Pd. That isn't given as a value, since it's what is left of large parts that cancel, on which our codes have disagreed.", "By Löwdin's projections, O1's p orbital along the axis of Vzz holds 1.59 electrons, and the two across it 1.83 each on average; O2's p orbital along the axis of Vzz holds 1.59 electrons, and the two across it 1.78 each on average; O4's p orbital along the axis of Vzz holds 1.60 electrons, and the two across it 1.79 each on average. These counts move charge from anions to cations, so they compare only between sites with like neighbours, and to about 0.03 electron. In our tests such counts followed large changes of a gradient, but not always those of about 10%.", "Where the asymmetry is near 1, Vzz's sign and axis say little."]}, "run_times": {"this_property": ["r²SCAN single point with electric field gradients (14 atoms, 150 k-points): 28 s on 16 vCPUs (Intel Xeon).", "r²SCAN single point (14 atoms, 150 k-points): 14 s on 16 vCPUs (AMD EPYC).", "Together these used 11 vCPU-minutes."]}}